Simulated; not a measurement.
{"formula": "CaTiF5", "space_group": "C2/c", "property": "lattice thermal conductivity", "of": {"temperature_K": 300}, "method": {"name": "the phonons' Boltzmann equation with three-phonon, four-phonon and isotope scattering but none by spins, and wave-like tunnelling between branches, on forces from r²SCAN+U", "program": "The DFT code, phono3py 4.13 and FourPhonon 1.3, with our own scripts for the force constants", "known_error": "In our test of r²SCAN near 300 K on 7 crystals with such strongly damped phonons, it was typically a factor of 1.4 from the measured value, and mostly too low. None of those was a metal or a magnet, or held hydrogen."}, "notes": ["The conductivity is a mean over directions, for the perfect lattice as it is at 0 K, whether or not that survives to this temperature.", "The force constants were fitted to the forces in 100 randomly displaced supercells, with Born charges found by perturbation theory with PBEsol+U, on the crystal as relaxed in that, with a U of 4 eV on Ti.", "The forces are those of the ferromagnetic state that was calculated, at 0 K. Heat that the spins carry is left out, and so is their scattering of phonons. That scattering would lower the lattice's part, above all where the spins are disordered. In our test at 300 K, MnF₂, MnO and MnTe, and NiO and Fe₂O₃ with a U, came out at 0.7 to 1.4 times their measured conductivities, but Cr₂O₃ at 3.4 times.", "The strongest bonds set the cubic forces' share, which says little of a loosely held atom.", "The carriers' medians are weighted by the heat that each mode carries, and that of the free path needn't be the product of the other two. These medians follow whichever modes still carry the heat, so more scattering can raise them.", "Branches are counted from the lowest at each wavevector.", "The phonons' mesh has 630 wavevectors, and a listed mode's share of the heat is that of all its equivalent wavevectors together. The modes nearest Γ also stand for the longer waves that the mesh misses, so their shares, and those of the lowest frequencies, depend on the mesh. The four-phonon rates are sampled at random, so the lifetime and share of a mode that is scattered mostly that way can be far off.", "Tunnelling between branches is in the conductivity, and is left out of the shares of the heat and of the medians.", "The grains' walls are taken to scatter every phonon. The values by axis within one grain have the bulk crystal's tunnelling.", "An element's sites are numbered in the order in which the structure lists them.", "The heat capacity and the diffusivity too are the vibrations' alone.", "Wavevectors q are in the reciprocal axes of the conventional cell.", "The remaining notes are on the crystal's structure and ground state.", "In our tests on five chlorides and bromides, the gap in r²SCAN with a U was up to 1.5 eV too narrow. We have tested no fluoride, whose gap may be several eV too narrow.", "r²SCAN+U can choose the wrong magnetic order, or give one to a crystal that really has none.", "A U can give moments to a compound with one d electron that really has none, as it does the metal SrVO₃, and VO₂, whose ions really pair."], "caution": "Some of these results are doubtful; see the notes after them.", "values": {"conductivity_W_per_m_K": 2.3, "conductivity_by_axis_W_per_m_K": {"a": 2.9, "b": 1.7, "c": 2.2}, "principal_conductivities_W_per_m_K": [1.7, 2.2, 3.0], "isotopically_pure_conductivity_W_per_m_K": 2.3, "conductivity_in_100_nm_grains_W_per_m_K": 2.1, "conductivity_by_axis_within_one_100_nm_grain_W_per_m_K": {"a": 2.6, "b": 1.6, "c": 2.1}, "frequency_below_which_heat_is_carried_in_100_nm_grains_cm-1": {"50%": 106, "90%": 407}, "percent_of_heat_by_the_lowest_three_branches_in_100_nm_grains": 37, "lattice_thermal_diffusivity_mm2_per_s": 0.98, "isochoric_heat_capacity_MJ_per_m3_K": 2.35, "heat_carriers": {"median_free_path_nm": 1.8, "median_speed_km_per_s": 3.0, "median_lifetime_ps": 0.69, "percent_of_heat_capacity_that_carries_half_the_heat": 5.2}, "frequency_below_which_heat_is_carried_cm-1": {"50%": 91, "90%": 389}, "percent_of_heat_by_frequency_cm-1": {"0 to 50": 28, "50 to 100": 25, "100 to 150": 9, "150 to 200": 6, "200 to 250": 8, "250 to 300": 7, "300 to 350": 5, "350 to 400": 3, "400 to 450": 3, "450 to 500": 2, "over 500": 5}, "percent_of_heat_by_branch": {"1": 20, "2": 13, "3": 9, "4": 4, "5": 4, "6": 4, "7 to 42": 46}, "modes_that_carry_the_most_heat": [{"branch": 1, "at": "q = (0, 1/9, 1/7)", "equivalent_wavevectors": 4, "frequency_cm-1": 30, "speed_km_per_s": 7.1, "lifetime_ps": 8.1, "percent_of_heat": 5.0}, {"branch": 2, "at": "q = (0, 0, 1/7)", "equivalent_wavevectors": 2, "frequency_cm-1": 27, "speed_km_per_s": 7.7, "lifetime_ps": 8.5, "percent_of_heat": 3.7}, {"branch": 1, "at": "q = (0, 2/9, 1/7)", "equivalent_wavevectors": 4, "frequency_cm-1": 35, "speed_km_per_s": 5.8, "lifetime_ps": 5.3, "percent_of_heat": 1.8}, {"branch": 1, "at": "q = (1/5, 1/9, −1/7)", "equivalent_wavevectors": 4, "frequency_cm-1": 33, "speed_km_per_s": 3.6, "lifetime_ps": 10, "percent_of_heat": 1.7}, {"branch": 1, "at": "q = (1/5, 1/9, −2/7)", "equivalent_wavevectors": 4, "frequency_cm-1": 34, "speed_km_per_s": 5.5, "lifetime_ps": 4.8, "percent_of_heat": 1.6}, {"branch": 1, "at": "q = (0, 1/9, 0)", "equivalent_wavevectors": 2, "frequency_cm-1": 12, "speed_km_per_s": 2.1, "lifetime_ps": 62, "percent_of_heat": 1.5}, {"branch": 1, "at": "q = (1/5, 0, −2/7)", "equivalent_wavevectors": 2, "frequency_cm-1": 33, "speed_km_per_s": 5.9, "lifetime_ps": 5.9, "percent_of_heat": 1.1}, {"branch": 1, "at": "q = (0, 0, 1/7)", "equivalent_wavevectors": 2, "frequency_cm-1": 22, "speed_km_per_s": 3.4, "lifetime_ps": 12, "percent_of_heat": 1.1}], "heat_capacity_weighted_anharmonic_linewidth_percent_of_frequency": 7.8, "that_linewidth_without_four_phonon_scattering_percent": 4.1, "cubic_forces_at_classical_thermal_displacements_percent_of_harmonic": 20, "four_phonon_percent_of_heat_carrying_phonons_scattering": 32, "tunnelling_percent_of_conductivity": 32}, "structure": {"cell": {"a": 9.088, "b": 6.613, "c": 7.679, "beta": 114.88}, "sites": [["Ca", "4e", 0, 0.4579, 0.25], ["Ti", "4a", 0, 0, 0], ["F", "4e", 0, 0.0966, 0.25], ["F", "8f", 0.0115, 0.3013, 0.9688], ["F", "8f", 0.2295, 0.021, 0.6191]], "relaxed_in": "r²SCAN+U (U = 1.4 eV on Ti)", "starting_structure": "a measured one from the Crystallography Open Database"}, "ground_state": {"method": "r²SCAN+U", "program": "dft", "energy_above_hull_meV_per_atom": 0, "magnetic_order": "ferromagnetic", "kind_of_order_is_decided_in_this_method": false}, "notes_on_the_results": {"notes": ["The direction of the lowest principal value lies along b.", "The conductivity would be 61% higher without four-phonon scattering, and 1% lower in the relaxation-time approximation.", "Our own correction for the longest sound waves, which phono3py's mesh samples poorly, gives 5% of the conductivity.", "Tunnelling isn't calculated again for the mean values without four-phonon scattering, with one isotope of each element and in grains, but is held at 0.73 W/(m K).", "By the fitted force constants, the lowest optical mode at Γ is 43 cm⁻¹, with 100% of its kinetic energy on F (53% on F3 and 45% on F2); and the lowest mode of the waves that double the cell, at q = (1/2, 1/2, 0), is 22 cm⁻¹, with 100% of its kinetic energy on F (56% on F3 and 29% on F1). Under 40 cm⁻¹ the fit can be off by tens of cm⁻¹, and can hide a weak instability.", "At 300 K its phonons are strongly damped. Heat then also shifts their frequencies, which is left out, and can change the value by a third or more.", "A separate calculation of its harmonic spectrum, by frozen waves, found no imaginary mode at its own wavevectors.", "The remaining notes are on the crystal's structure and ground state.", "The magnetic order is undecided, since the lowest states are too close to rank with confidence."]}, "run_times": {"this_property": ["Drawing of randomly displaced supercells: 2 s on 4 vCPUs (AMD EPYC).", "r²SCAN+U single point, 102 runs (spin-polarised): from 15 s (42 atoms, 2×2×2 k-mesh) to 1.8 min (70 atoms, 9 k-points) on 16 vCPUs (AMD EPYC), summing to 57 min.", "r²SCAN+U single point, 2 runs (42 atoms, 4 k-points, spin-polarised): 23 to 30 s each on 4 vCPUs (AMD EPYC).", "PBEsol+U single point, 4 runs (14 atoms, spin-polarised): from 9 s (30 k-points, light settings) to 12 s (48 k-points) on 4 vCPUs (AMD EPYC), summing to 40 s.", "PBEsol+U single point (14 atoms, 192 k-points, spin-polarised): 13 s on 16 vCPUs (AMD EPYC).", "PBEsol+U search for the lowest filling of the orbitals, 2 runs (14 atoms, 15 k-points, spin-polarised, light settings): 7 to 36 s each on 4 vCPUs (AMD EPYC).", "PBEsol+U relaxation (14 atoms, 48 k-points, spin-polarised, 5 steps): 10 s on 16 vCPUs (AMD EPYC).", "PBEsol+U single point with band energies, 2 runs (14 atoms, 192 k-points, spin-polarised): 12 s (bands at 5 k-points) and 16 s (bands at 107 k-points) on 16 vCPUs (AMD EPYC).", "PBEsol+U DFPT permittivity and Born charges with their ground state (14 atoms, 48 k-points, spin-polarised): 69 s on 16 vCPUs (AMD EPYC).", "phono3py and FourPhonon, phonon Boltzmann transport with three-phonon scattering and randomly sampled four-phonon processes, after a fit of force constants to given forces (14 atoms, 630 three-phonon q-points): 6.2 min on 16 vCPUs (AMD EPYC).", "Together these used 18 vCPU-hours."]}}